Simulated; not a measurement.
{"material": "amorphous Sb₃₀Se₄₆Te₂₄", "nominal_atomic_percent": {"Sb": 30.0, "Se": 46.0, "Te": 24.0}, "how_its_cells_were_made": "A learned potential (a NEP) cooled 6 melts of about 100 atoms (starting temperature 1200 K) at 0.7 to 2.1 K/ps, under 0.3 GPa, and another, PET-MAD, annealed them. VASP, in r²SCAN+rVV10 without spin, then relaxed each glass's atoms and volume at 0 K. The melts were cooled under a load, which was chosen to bring six trial glasses near their measured densities. So fast a quench leaves more disorder than a real glass has, and the composition may really crystallise or unmix.", "cell": "Number 5 of 6. One cell's values scatter about the glass's.", "atoms_in_the_cell": {"Sb": 30, "Se": 46, "Te": 24}, "structure": {"method": "A learned potential's quench, last relaxed in r²SCAN+rVV10 by our DFT code.", "cubic_cell_side_angstrom": 14.754, "positions_angstrom": {"Sb": [[6.37, 7.76, 3.56], [8.27, 14.04, 6.28], [9.67, 4.47, 12.31], [12.01, 14.48, 1.26], [3.45, 11.69, 10.77], [6.27, 11.81, 3.91], [8.52, 12.82, 0.24], [9.1, 5.1, 3.04], [11.55, 8.95, 10.88], [12.8, 2.82, 5.97], [12.3, 7.52, 14.65], [8.1, 8.31, 8.99], [0.88, 2.57, 13.09], [6.41, 4.08, 11.33], [2.59, 7.91, 10.22], [2.43, 11.37, 6.14], [5.13, 11.94, 14.04], [11.65, 11.2, 13.61], [10.71, 0.61, 12.32], [2.57, 1.71, 9.96], [1.31, 4.62, 7.4], [1.26, 4.0, 3.43], [4.76, 4.18, 5.55], [5.39, 1.11, 7.99], [2.28, 7.57, 4.59], [12.78, 3.78, 0.7], [12.39, 5.25, 8.91], [9.47, 10.36, 2.83], [5.93, 7.86, 12.51], [13.16, 11.14, 6.79]], "Se": [[12.13, 2.63, 2.94], [6.85, 10.45, 0.49], [4.92, 0.77, 10.54], [1.89, 12.94, 3.75], [5.98, 12.68, 6.4], [9.71, 0.69, 0.56], [11.77, 0.24, 9.92], [11.14, 4.91, 6.58], [14.15, 6.94, 8.15], [8.28, 7.26, 1.85], [8.42, 4.98, 9.88], [10.71, 7.91, 8.64], [10.27, 9.08, 14.34], [8.44, 10.93, 9.22], [7.33, 3.67, 1.81], [3.65, 6.24, 2.74], [12.89, 14.42, 13.54], [11.79, 2.97, 11.89], [11.65, 11.87, 1.41], [0.45, 9.73, 5.92], [8.28, 8.55, 11.53], [6.24, 1.61, 4.95], [2.65, 9.58, 12.19], [5.91, 11.58, 11.56], [14.49, 5.52, 1.61], [0.81, 0.55, 11.46], [2.34, 2.67, 5.86], [2.59, 14.18, 8.37], [6.86, 5.59, 13.45], [0.35, 4.39, 11.2], [14.16, 11.88, 11.0], [13.92, 3.01, 8.37], [3.88, 9.79, 4.61], [5.32, 3.74, 8.05], [14.71, 5.38, 5.25], [8.73, 12.84, 3.56], [3.53, 6.46, 6.61], [8.03, 2.42, 12.56], [12.35, 6.8, 12.03], [6.4, 14.17, 14.45], [9.47, 12.34, 12.6], [7.67, 9.73, 4.83], [10.61, 5.21, 0.53], [3.36, 3.0, 12.56], [5.01, 6.8, 10.31], [10.84, 1.13, 6.34]], "Te": [[3.2, 1.47, 2.2], [14.58, 1.63, 2.71], [8.04, 0.53, 8.9], [3.92, 10.05, 8.53], [12.69, 7.64, 3.19], [0.02, 9.43, 2.47], [14.11, 9.54, 9.72], [9.77, 11.78, 7.22], [0.12, 13.49, 8.2], [11.97, 12.51, 9.64], [14.5, 9.56, 14.45], [4.24, 14.57, 4.24], [12.78, 13.1, 4.73], [3.43, 5.53, 13.79], [11.29, 9.45, 4.83], [2.74, 0.13, 14.56], [0.96, 12.71, 0.02], [2.56, 11.35, 1.85], [7.98, 1.49, 2.88], [9.49, 2.87, 7.83], [0.99, 6.4, 12.64], [14.68, 0.13, 5.73], [7.35, 5.91, 5.44], [3.5, 7.88, 0.75]]}}, "density": {"method": "The volume that VASP's r²SCAN+rVV10 gave after the learned potential's quench.", "known_error": "It was about 4% under the measured density in 32 chalcogenide glasses and films.", "g_per_cm3": 5.35}, "thermal_conductivity": {"method": "Calculated by the harmonic theory of Allen and Feldman, in r²SCAN+rVV10 without spin, by our plane-wave PAW DFT code. That relaxed the cell's atoms again at its volume, to 0.003 eV/Å, and found its force constants by perturbation theory, at 300 eV and Γ. They were interpolated to 4×4×4 wavevectors, with the long-ranged forces of the Born charges. A mode's diffusivity sums its couplings to the others by the heat flux, and we gave that sum's delta function a Gaussian's standard deviation of 0.3 meV, which is four spacings of the lower half of the modes. The modes have Bose–Einstein statistics, and the structure is frozen at every temperature. Anharmonicity, the long free paths of sound waves, any electrons' heat and a film's interfaces are left out.", "known_error": "It usually reads low, and it failed its check on changes. For about 35 chalcogenide glasses and films at room temperature, it gave a median of about 0.75 of the measured value, and 0.6 to 1.15 for eight in ten. Most bulk selenides read about 0.7, as did Ge₂Sb₂Te₅, the best-measured film, while one laboratory's films and two Te-rich glasses mostly read high. It followed the changes among bulk Ge–Ga–Se glasses, but among like tellurides it did worse than assuming none. Other temperatures are unchecked, and many such glasses soften or crystallise below 600 K.", "cautions": ["Some of these results are doubtful; see the notes after them."], "at_300_k_w_per_m_k": 0.181, "along_x_y_and_z_at_300_k_w_per_m_k": [0.183, 0.205, 0.155], "by_temperature_w_per_m_k": {"100 K": 0.166, "150 K": 0.175, "200 K": 0.178, "250 K": 0.18, "300 K": 0.181, "400 K": 0.182, "500 K": 0.183, "600 K": 0.183}, "notes_on_the_results": {"cautions": ["In this cell, some interpolated modes away from Γ are imaginary, and are left out."]}}, "notes_on_the_results": {"remarks": ["1 of the 6 melts showed Bragg peaks at first, and ended amorphous only when cooled again, faster."]}, "run_times": ["r²SCAN+rVV10 relaxation, perturbation theory with a field and Allen–Feldman sums in our DFT code (100 atoms): 2,901 s on 16 vCPUs (AMD EPYC)."]}